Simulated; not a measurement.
{"material": "amorphous Zr₀.₆La₀.₄O₁.₈ on GaN", "family": "amorphous insulators on GaN and silicon carbide", "design": {"channel": "GaN", "host": "Zr", "guest": "La", "share": 0.4, "nitrogen": 0}, "what": "one periodic stack of amorphous Zr₀.₆La₀.₄O₁.₈ and GaN(0001), with two interfaces", "formula": "Ga120La14Zr21H18N120O72", "method": "Quenched from the melt with the learned potential PET-MAD, and partly relaxed in r²SCAN with the channel's inner planes held. The barriers use this stack's line-up, HSE06 edges for the channel, and dielectric-dependent PBE0 edges for the vibrating glass. The channel is two mirrored halves, whose backs are capped with hydrogen and face each other across a gap.", "check_against_measurements": {"summary": "Barriers for holes were compared with 18 photoemission values from three groups, mostly of simple oxides on GaN. A change of insulator within one group's values was 0.63 eV off, against 1.03 eV for predicting no change, but among the metal oxides alone it was hardly better than predicting no change. Barriers for electrons failed the same check (1.6 eV off, no better than no change), and oxynitrides, the interface's own dipole and the other properties are unchecked.", "properties": {"barrier for holes": {"bar": "missed, with an error in a change of 0.63 eV, where 0.5 was allowed and predicting no change gives 1.03", "least_change_taken_as_resolved": "0.65 eV"}}, "failed": {"barrier for electrons": "an error in a change of 1.63 eV, against a bar of 0.50 and 1.60 for predicting no change"}}, "known_limit": "Against 12 measured cases on GaN and SiC, ten of this method's conduction edges were within about 0.8 eV, as often high as low. MgO's was about 3 eV too low, and that of an oxide of Al and Ti 1.5 eV too high. So a change in the barrier for electrons between insulators was no better than predicting none.", "caveats": ["By our own rule, a cell is partly crystallised if its cations' strongest Bragg peak is over half a perfect crystal's. Glassy ones have 0.15 to 0.4 of it, and some lie between.", "The hybrid's gaps of these glasses can miss those of real films by about 2 eV either way. Silica's is 9.9 eV against a measured 8.9 (Afanas'ev and Stesmans, 2000), and MgO's barriers on GaN are 2.3 eV for holes and 0.1 for electrons, against a measured 1.2 and 2.8 (Supardan and colleagues, 2019)."], "against_photoemission": "This very pair wasn't compared. In the check's ZrO₂ on GaN, the insulator's conduction edge over the channel's valence edge is 0.32 eV below one group's measured value, and the barrier for holes is 0.75 eV above one group's measured value. This design may miss by another amount.", "quench_ps": 13.8, "partly_crystallised": false, "strongest_bragg_peak_of_the_cations": 0.389, "barriers_ev": {"electrons": 1.502, "holes": 0.878}, "r2scan_gap_at_one_k_point_ev": 2.35, "largest_force_left_ev_angstrom": 1.081, "structure_from_learned_potential": {"lattice_angstrom": [[9.567, 5.524, 0.0], [-9.567, 5.524, 0.0], [0.0, 0.0, 45.618]], "sites_fractional": [["Ga", 0.9977, 0.5022, 0.6159], ["Ga", 0.1648, 0.8293, 0.6118], ["Ga", 0.9968, 0.0025, 0.6138], ["Ga", 0.1668, 0.3372, 0.6127], ["Ga", 0.3354, 0.6646, 0.617], ["Ga", 0.3352, 0.167, 0.6144], ["Ga", 0.4978, 0.4955, 0.6156], ["Ga", 0.6624, 0.8351, 0.6145], ["Ga", 0.4954, 0.995, 0.6161], ["Ga", 0.6663, 0.3327, 0.614], ["Ga", 0.8321, 0.6692, 0.6142], ["Ga", 0.8335, 0.1707, 0.6153], ["N", 0.1679, 0.6621, 0.6012], ["N", 0.332, 0.9988, 0.6005], ["N", 0.1672, 0.1674, 0.6013], ["N", 0.3359, 0.501, 0.6006], ["N", 0.4962, 0.8314, 0.6008], ["N", 0.5004, 0.3327, 0.6003], ["N", 0.6634, 0.6662, 0.602], ["N", 0.8295, 0.0021, 0.6005], ["N", 0.6628, 0.1627, 0.6017], ["N", 0.8321, 0.5026, 0.6008], ["N", 0.9986, 0.8356, 0.6005], ["N", 0.9987, 0.3372, 0.6005], ["Ga", 0.1672, 0.6648, 0.5582], ["Ga", 0.3341, 0.0003, 0.5579], ["Ga", 0.1671, 0.1667, 0.5581], ["Ga", 0.3344, 0.501, 0.5581], ["Ga", 0.499, 0.8329, 0.5583], ["Ga", 0.5001, 0.3336, 0.5579], ["Ga", 0.6658, 0.6663, 0.5585], ["Ga", 0.8324, 0.0004, 0.558], ["Ga", 0.6659, 0.1655, 0.5585], ["Ga", 0.8335, 0.5004, 0.558], ["Ga", 0.9996, 0.8337, 0.5576], ["Ga", 0.9995, 0.334, 0.5579], ["N", 0.0, 0.5, 0.5441], ["N", 0.1667, 0.8333, 0.5441], ["N", 0.0, 0.0, 0.5441], ["N", 0.1667, 0.3333, 0.5441], ["N", 0.3333, 0.6667, 0.5441], ["N", 0.3333, 0.1667, 0.5441], ["N", 0.5, 0.5, 0.5441], ["N", 0.6667, 0.8333, 0.5441], ["N", 0.5, 0.0, 0.5441], ["N", 0.6667, 0.3333, 0.5441], ["N", 0.8333, 0.6667, 0.5441], ["N", 0.8333, 0.1667, 0.5441], ["Ga", 0.0, 0.5, 0.5012], ["Ga", 0.1667, 0.8333, 0.5012], ["Ga", 0.0, 0.0, 0.5012], ["Ga", 0.1667, 0.3333, 0.5012], ["Ga", 0.3333, 0.6667, 0.5012], ["Ga", 0.3333, 0.1667, 0.5012], ["Ga", 0.5, 0.5, 0.5012], ["Ga", 0.6667, 0.8333, 0.5012], ["Ga", 0.5, 0.0, 0.5012], ["Ga", 0.6667, 0.3333, 0.5012], ["Ga", 0.8333, 0.6667, 0.5012], ["Ga", 0.8333, 0.1667, 0.5012], ["N", 0.1667, 0.6667, 0.4872], ["N", 0.3333, 1.0, 0.4872], ["N", 0.1667, 0.1667, 0.4872], ["N", 0.3333, 0.5, 0.4872], ["N", 0.5, 0.8333, 0.4872], ["N", 0.5, 0.3333, 0.4872], ["N", 0.6667, 0.6667, 0.4872], ["N", 0.8333, 1.0, 0.4872], ["N", 0.6667, 0.1667, 0.4872], ["N", 0.8333, 0.5, 0.4872], ["N", 0.0, 0.8333, 0.4872], ["N", 1.0, 0.3333, 0.4872], ["Ga", 0.1667, 0.6667, 0.4443], ["Ga", 0.3333, 1.0, 0.4443], ["Ga", 0.1667, 0.1667, 0.4443], ["Ga", 0.3333, 0.5, 0.4443], ["Ga", 0.5, 0.8333, 0.4443], ["Ga", 0.5, 0.3333, 0.4443], ["Ga", 0.6667, 0.6667, 0.4443], ["Ga", 0.8333, 1.0, 0.4443], ["Ga", 0.6667, 0.1667, 0.4443], ["Ga", 0.8333, 0.5, 0.4443], ["Ga", 0.0, 0.8333, 0.4443], ["Ga", 1.0, 0.3333, 0.4443], ["N", 0.0, 0.5, 0.4302], ["N", 0.1667, 0.8333, 0.4302], ["N", 0.0, 0.0, 0.4302], ["N", 0.1667, 0.3333, 0.4302], ["N", 0.3333, 0.6667, 0.4302], ["N", 0.3333, 0.1667, 0.4302], ["N", 0.5, 0.5, 0.4302], ["N", 0.6667, 0.8333, 0.4302], ["N", 0.5, 0.0, 0.4302], ["N", 0.6667, 0.3333, 0.4302], ["N", 0.8333, 0.6667, 0.4302], ["N", 0.8333, 0.1667, 0.4302], ["Ga", 0.0, 0.5, 0.3873], ["Ga", 0.1667, 0.8333, 0.3873], ["Ga", 0.0, 0.0, 0.3873], ["Ga", 0.1667, 0.3333, 0.3873], ["Ga", 0.3333, 0.6667, 0.3873], ["Ga", 0.3333, 0.1667, 0.3873], ["Ga", 0.5, 0.5, 0.3873], ["Ga", 0.6667, 0.8333, 0.3873], ["Ga", 0.5, 0.0, 0.3873], ["Ga", 0.6667, 0.3333, 0.3873], ["Ga", 0.8333, 0.6667, 0.3873], ["Ga", 0.8333, 0.1667, 0.3873], ["N", 0.1667, 0.6667, 0.3733], ["N", 0.3333, 1.0, 0.3733], ["N", 0.1667, 0.1667, 0.3733], ["N", 0.3333, 0.5, 0.3733], ["N", 0.5, 0.8333, 0.3733], ["N", 0.5, 0.3333, 0.3733], ["N", 0.6667, 0.6667, 0.3733], ["N", 0.8333, 1.0, 0.3733], ["N", 0.6667, 0.1667, 0.3733], ["N", 0.8333, 0.5, 0.3733], ["N", 0.0, 0.8333, 0.3733], ["N", 1.0, 0.3333, 0.3733], ["H", 0.3333, 1.0, 0.3509], ["H", 0.1667, 0.1667, 0.3509], ["H", 0.3333, 0.5, 0.3509], ["H", 0.5, 0.8333, 0.3509], ["H", 0.6667, 0.6667, 0.3509], ["H", 0.6667, 0.1667, 0.3509], ["H", 0.8333, 0.5, 0.3509], ["H", 0.0, 0.8333, 0.3509], ["H", 1.0, 0.3333, 0.3509], ["Ga", 0.0059, 0.4997, 0.0006], ["Ga", 0.168, 0.8344, 0.998], ["Ga", 0.0034, 0.9998, 0.9999], ["Ga", 0.1716, 0.3363, 0.0018], ["Ga", 0.3354, 0.667, 0.0008], ["Ga", 0.3358, 0.171, 0.001], ["Ga", 0.5065, 0.5067, 0.9978], ["Ga", 0.6758, 0.8355, 0.9989], ["Ga", 0.5004, 0.002, 1.0], ["Ga", 0.6675, 0.3332, 0.0088], ["Ga", 0.8349, 0.6643, 0.9974], ["Ga", 0.8399, 0.1686, 0.9975], ["N", 0.169, 0.6699, 0.0138], ["N", 0.3341, 0.0016, 0.014], ["N", 0.1688, 0.1675, 0.0145], ["N", 0.3394, 0.5027, 0.0143], ["N", 0.5051, 0.836, 0.0128], ["N", 0.5025, 0.3378, 0.0146], ["N", 0.6727, 0.6683, 0.0136], ["N", 0.8378, 0.0038, 0.0137], ["N", 0.6715, 0.1665, 0.0132], ["N", 0.8373, 0.4998, 0.0138], ["N", 0.0007, 0.8309, 0.0128], ["N", 0.0015, 0.3325, 0.0145], ["Ga", 0.1674, 0.6679, 0.0568], ["Ga", 0.3328, 0.9996, 0.0567], ["Ga", 0.1663, 0.1663, 0.0572], ["Ga", 0.3346, 0.5005, 0.057], ["Ga", 0.5012, 0.8333, 0.0563], ["Ga", 0.4981, 0.3343, 0.0579], ["Ga", 0.6676, 0.6669, 0.0562], ["Ga", 0.8339, 0.0004, 0.0564], ["Ga", 0.6677, 0.1643, 0.0575], ["Ga", 0.8362, 0.5028, 0.0577], ["Ga", 0.0002, 0.833, 0.0561], ["Ga", 0.9997, 0.3326, 0.057], ["N", 0.0, 0.5, 0.071], ["N", 0.1667, 0.8333, 0.071], ["N", 0.0, 0.0, 0.071], ["N", 0.1667, 0.3333, 0.071], ["N", 0.3333, 0.6667, 0.071], ["N", 0.3333, 0.1667, 0.071], ["N", 0.5, 0.5, 0.071], ["N", 0.6667, 0.8333, 0.071], ["N", 0.5, 0.0, 0.071], ["N", 0.6667, 0.3333, 0.071], ["N", 0.8333, 0.6667, 0.071], ["N", 0.8333, 0.1667, 0.071], ["Ga", 0.0, 0.5, 0.1139], ["Ga", 0.1667, 0.8333, 0.1139], ["Ga", 0.0, 0.0, 0.1139], ["Ga", 0.1667, 0.3333, 0.1139], ["Ga", 0.3333, 0.6667, 0.1139], ["Ga", 0.3333, 0.1667, 0.1139], ["Ga", 0.5, 0.5, 0.1139], ["Ga", 0.6667, 0.8333, 0.1139], ["Ga", 0.5, 0.0, 0.1139], ["Ga", 0.6667, 0.3333, 0.1139], ["Ga", 0.8333, 0.6667, 0.1139], ["Ga", 0.8333, 0.1667, 0.1139], ["N", 0.1667, 0.6667, 0.1279], ["N", 0.3333, 1.0, 0.1279], ["N", 0.1667, 0.1667, 0.1279], ["N", 0.3333, 0.5, 0.1279], ["N", 0.5, 0.8333, 0.1279], ["N", 0.5, 0.3333, 0.1279], ["N", 0.6667, 0.6667, 0.1279], ["N", 0.8333, 1.0, 0.1279], ["N", 0.6667, 0.1667, 0.1279], ["N", 0.8333, 0.5, 0.1279], ["N", 0.0, 0.8333, 0.1279], ["N", 1.0, 0.3333, 0.1279], ["Ga", 0.1667, 0.6667, 0.1708], ["Ga", 0.3333, 1.0, 0.1708], ["Ga", 0.1667, 0.1667, 0.1708], ["Ga", 0.3333, 0.5, 0.1708], ["Ga", 0.5, 0.8333, 0.1708], ["Ga", 0.5, 0.3333, 0.1708], ["Ga", 0.6667, 0.6667, 0.1708], ["Ga", 0.8333, 1.0, 0.1708], ["Ga", 0.6667, 0.1667, 0.1708], ["Ga", 0.8333, 0.5, 0.1708], ["Ga", 0.0, 0.8333, 0.1708], ["Ga", 1.0, 0.3333, 0.1708], ["N", 0.0, 0.5, 0.1848], ["N", 0.1667, 0.8333, 0.1848], ["N", 0.0, 0.0, 0.1848], ["N", 0.1667, 0.3333, 0.1848], ["N", 0.3333, 0.6667, 0.1848], ["N", 0.3333, 0.1667, 0.1848], ["N", 0.5, 0.5, 0.1848], ["N", 0.6667, 0.8333, 0.1848], ["N", 0.5, 0.0, 0.1848], ["N", 0.6667, 0.3333, 0.1848], ["N", 0.8333, 0.6667, 0.1848], ["N", 0.8333, 0.1667, 0.1848], ["Ga", 0.0, 0.5, 0.2277], ["Ga", 0.1667, 0.8333, 0.2277], ["Ga", 0.0, 0.0, 0.2277], ["Ga", 0.1667, 0.3333, 0.2277], ["Ga", 0.3333, 0.6667, 0.2277], ["Ga", 0.3333, 0.1667, 0.2277], ["Ga", 0.5, 0.5, 0.2277], ["Ga", 0.6667, 0.8333, 0.2277], ["Ga", 0.5, 0.0, 0.2277], ["Ga", 0.6667, 0.3333, 0.2277], ["Ga", 0.8333, 0.6667, 0.2277], ["Ga", 0.8333, 0.1667, 0.2277], ["N", 0.1667, 0.6667, 0.2418], ["N", 0.3333, 1.0, 0.2418], ["N", 0.1667, 0.1667, 0.2418], ["N", 0.3333, 0.5, 0.2418], ["N", 0.5, 0.8333, 0.2418], ["N", 0.5, 0.3333, 0.2418], ["N", 0.6667, 0.6667, 0.2418], ["N", 0.8333, 1.0, 0.2418], ["N", 0.6667, 0.1667, 0.2418], ["N", 0.8333, 0.5, 0.2418], ["N", 0.0, 0.8333, 0.2418], ["N", 1.0, 0.3333, 0.2418], ["H", 0.3333, 1.0, 0.2641], ["H", 0.1667, 0.1667, 0.2641], ["H", 0.3333, 0.5, 0.2641], ["H", 0.5, 0.8333, 0.2641], ["H", 0.6667, 0.6667, 0.2641], ["H", 0.6667, 0.1667, 0.2641], ["H", 0.8333, 0.5, 0.2641], ["H", 0.0, 0.8333, 0.2641], ["H", 1.0, 0.3333, 0.2641], ["O", 0.0335, 0.8391, 0.8906], ["La", 0.1708, 0.9016, 0.8015], ["O", 0.3271, 0.6593, 0.9599], ["Zr", 0.0125, 0.1644, 0.9375], ["O", 0.329, 0.8516, 0.7084], ["O", 0.6327, 0.7854, 0.8959], ["O", 0.9939, 0.9423, 0.8268], ["La", 0.7875, 0.0636, 0.74], ["O", 0.6704, 0.829, 0.7109], ["O", 0.8058, 0.0045, 0.8121], ["O", 0.5625, 0.3382, 0.8369], ["O", 0.1857, 0.8578, 0.9573], ["O", 0.1682, 0.3495, 0.6532], ["O", 0.6728, 0.3321, 0.6544], ["Zr", 0.8136, 0.8482, 0.6799], ["O", 0.6467, 0.7964, 0.7809], ["O", 0.9145, 0.7845, 0.7711], ["O", 0.5826, 0.2855, 0.9104], ["Zr", 0.7133, 0.5249, 0.8559], ["O", 0.9127, 0.2551, 0.7089], ["O", 0.5925, 0.0964, 0.8293], ["O", 0.8614, 0.6344, 0.8216], ["O", 0.4719, 0.7842, 0.8333], ["La", 0.1818, 0.7554, 0.8816], ["O", 0.0311, 0.3363, 0.8123], ["O", 0.1017, 0.8989, 0.6974], ["La", 0.3677, 0.3557, 0.8253], ["O", 0.0452, 0.5262, 0.9035], ["O", 0.9514, 0.5469, 0.7124], ["Zr", 0.173, 0.5082, 0.9352], ["O", 0.1558, 0.809, 0.652], ["O", 0.1905, 0.299, 0.7061], ["O", 0.2531, 0.9806, 0.8497], ["O", 0.1707, 0.3412, 0.9611], ["O", 0.6911, 0.508, 0.764], ["O", 0.3782, 0.4685, 0.7775], ["O", 0.2153, 0.1675, 0.7972], ["Zr", 0.4928, 0.8246, 0.6888], ["La", 0.5815, 0.6235, 0.744], ["O", 0.46, 0.9553, 0.6562], ["O", 0.3516, 0.1882, 0.9608], ["Zr", 0.0115, 0.9207, 0.737], ["O", 0.8568, 0.1765, 0.9562], ["La", 0.8169, 0.4505, 0.9292], ["O", 0.6797, 0.3345, 0.7097], ["O", 0.4059, 0.6357, 0.7117], ["O", 0.0715, 0.6628, 0.7807], ["La", 0.4932, 0.1353, 0.8711], ["Zr", 0.5936, 0.9471, 0.8067], ["O", 1.0, 0.0746, 0.7632], ["Zr", 0.8345, 0.3551, 0.6844], ["Zr", 0.3386, 0.4756, 0.6828], ["O", 0.0139, 0.4906, 0.9603], ["La", 0.5146, 0.8328, 0.9327], ["O", 0.4971, 0.4819, 0.8743], ["O", 0.332, 0.6351, 0.8983], ["O", 0.7829, 0.5852, 0.8956], ["O", 0.6299, 0.0792, 0.7705], ["Zr", 0.8888, 0.582, 0.7533], ["O", 0.9647, 0.0448, 0.9007], ["O", 0.4643, 0.421, 0.7116], ["La", 0.0921, 0.3944, 0.8642], ["O", 0.9705, 0.519, 0.6562], ["Zr", 0.9939, 0.6959, 0.6813], ["O", 0.5824, 0.0073, 0.7153], ["Zr", 0.4351, 0.0045, 0.744], ["O", 0.8384, 0.636, 0.9576], ["O", 0.6938, 0.8408, 0.9589], ["O", 0.9696, 0.0153, 0.6538], ["O", 0.3587, 0.1584, 0.6547], ["O", 0.3865, 0.8651, 0.7806], ["La", 0.4156, 0.3672, 0.9224], ["O", 0.8447, 0.7014, 0.6555], ["O", 0.9367, 0.0167, 0.7075], ["O", 0.2788, 0.1213, 0.9015], ["O", 0.1333, 0.2074, 0.8493], ["O", 0.6574, 0.8425, 0.6554], ["Zr", 0.5191, 0.3094, 0.6845], ["O", 0.1449, 0.337, 0.909], ["Zr", 0.4887, 0.6604, 0.8671], ["Zr", 0.803, 0.7996, 0.8083], ["O", 0.3614, 0.6521, 0.657], ["O", 0.3952, 0.1305, 0.7094], ["O", 0.4471, 0.1724, 0.7663], ["O", 0.5192, 0.5097, 0.9583], ["O", 0.3093, 0.5131, 0.84], ["Zr", 0.0225, 0.1419, 0.8086], ["O", 0.6603, 0.6733, 0.8378], ["O", 0.8621, 0.2125, 0.6551], ["O", 0.1992, 0.9687, 0.752], ["O", 0.4948, 0.0151, 0.9595], ["O", 0.4812, 0.4589, 0.6561], ["Zr", 0.301, 0.9726, 0.6783], ["O", 0.8342, 0.4164, 0.8494], ["O", 0.1428, 0.6308, 0.8366], ["O", 0.8662, 0.4135, 0.7761], ["La", 0.6399, 0.2812, 0.7927], ["Zr", 0.0182, 0.196, 0.6798], ["Zr", 0.335, 0.0231, 0.9388], ["O", 0.3906, 0.9371, 0.9035], ["La", 0.2977, 0.6265, 0.7971], ["O", 0.01, 0.0083, 0.9593], ["Zr", 0.1111, 0.0291, 0.8737], ["La", 0.8354, 0.7992, 0.924], ["O", 0.8579, 0.7297, 0.7141], ["Zr", 0.9597, 0.5144, 0.8153], ["La", 0.2938, 0.2451, 0.7482]]}, "structure_after_r2scan": {"lattice_angstrom": [[9.567, 5.524, 0.0], [-9.567, 5.524, 0.0], [0.0, 0.0, 45.618]], "sites_fractional": [["Ga", 0.9997, 0.4981, 0.6148], ["Ga", 0.1673, 0.8271, 0.6123], ["Ga", 0.9987, 0.9986, 0.6147], ["Ga", 0.1677, 0.3337, 0.6142], ["Ga", 0.3376, 0.6615, 0.6179], ["Ga", 0.337, 0.1641, 0.6161], ["Ga", 0.4994, 0.4925, 0.6166], ["Ga", 0.6652, 0.8324, 0.6155], ["Ga", 0.4969, 0.9916, 0.6172], ["Ga", 0.6684, 0.3288, 0.6151], ["Ga", 0.8338, 0.6657, 0.6146], ["Ga", 0.8364, 0.1668, 0.6157], ["N", 0.1705, 0.6603, 0.6012], ["N", 0.3345, 0.9972, 0.6011], ["N", 0.1691, 0.1647, 0.602], ["N", 0.3369, 0.4973, 0.6013], ["N", 0.4986, 0.8288, 0.6015], ["N", 0.5022, 0.3294, 0.6012], ["N", 0.665, 0.6634, 0.6024], ["N", 0.8322, 0.9987, 0.601], ["N", 0.665, 0.1595, 0.6023], ["N", 0.8324, 0.4988, 0.6009], ["N", 0.0005, 0.8324, 0.6007], ["N", 0.0009, 0.3332, 0.6005], ["Ga", 0.1678, 0.6649, 0.5584], ["Ga", 0.3345, 0.0005, 0.5584], ["Ga", 0.1674, 0.1665, 0.5586], ["Ga", 0.3343, 0.5004, 0.5586], ["Ga", 0.4994, 0.8327, 0.5588], ["Ga", 0.5003, 0.3331, 0.5585], ["Ga", 0.6659, 0.666, 0.5588], ["Ga", 0.8328, 0.0, 0.5583], ["Ga", 0.6661, 0.165, 0.5589], ["Ga", 0.8331, 0.4998, 0.5582], ["Ga", 0.9998, 0.8335, 0.5579], ["Ga", 0.0, 0.3334, 0.5581], ["N", 0.0, 0.5, 0.5441], ["N", 0.1667, 0.8333, 0.5441], ["N", 0.0, 0.0, 0.5441], ["N", 0.1667, 0.3333, 0.5441], ["N", 0.3333, 0.6667, 0.5441], ["N", 0.3333, 0.1667, 0.5441], ["N", 0.5, 0.5, 0.5441], ["N", 0.6667, 0.8333, 0.5441], ["N", 0.5, 0.0, 0.5441], ["N", 0.6667, 0.3333, 0.5441], ["N", 0.8333, 0.6667, 0.5441], ["N", 0.8333, 0.1667, 0.5441], ["Ga", 0.0, 0.5, 0.5012], ["Ga", 0.1667, 0.8333, 0.5012], ["Ga", 0.0, 0.0, 0.5012], ["Ga", 0.1667, 0.3333, 0.5012], ["Ga", 0.3333, 0.6667, 0.5012], ["Ga", 0.3333, 0.1667, 0.5012], ["Ga", 0.5, 0.5, 0.5012], ["Ga", 0.6667, 0.8333, 0.5012], ["Ga", 0.5, 0.0, 0.5012], ["Ga", 0.6667, 0.3333, 0.5012], ["Ga", 0.8333, 0.6667, 0.5012], ["Ga", 0.8333, 0.1667, 0.5012], ["N", 0.1667, 0.6667, 0.4872], ["N", 0.3333, 1.0, 0.4872], ["N", 0.1667, 0.1667, 0.4872], ["N", 0.3333, 0.5, 0.4872], ["N", 0.5, 0.8333, 0.4872], ["N", 0.5, 0.3333, 0.4872], ["N", 0.6667, 0.6667, 0.4872], ["N", 0.8333, 1.0, 0.4872], ["N", 0.6667, 0.1667, 0.4872], ["N", 0.8333, 0.5, 0.4872], ["N", 0.0, 0.8333, 0.4872], ["N", 1.0, 0.3333, 0.4872], ["Ga", 0.1667, 0.6667, 0.4443], ["Ga", 0.3333, 1.0, 0.4443], ["Ga", 0.1667, 0.1667, 0.4443], ["Ga", 0.3333, 0.5, 0.4443], ["Ga", 0.5, 0.8333, 0.4443], ["Ga", 0.5, 0.3333, 0.4443], ["Ga", 0.6667, 0.6667, 0.4443], ["Ga", 0.8333, 1.0, 0.4443], ["Ga", 0.6667, 0.1667, 0.4443], ["Ga", 0.8333, 0.5, 0.4443], ["Ga", 0.0, 0.8333, 0.4443], ["Ga", 1.0, 0.3333, 0.4443], ["N", 0.0, 0.5, 0.4302], ["N", 0.1667, 0.8333, 0.4302], ["N", 0.0, 0.0, 0.4302], ["N", 0.1667, 0.3333, 0.4302], ["N", 0.3333, 0.6667, 0.4302], ["N", 0.3333, 0.1667, 0.4302], ["N", 0.5, 0.5, 0.4302], ["N", 0.6667, 0.8333, 0.4302], ["N", 0.5, 0.0, 0.4302], ["N", 0.6667, 0.3333, 0.4302], ["N", 0.8333, 0.6667, 0.4302], ["N", 0.8333, 0.1667, 0.4302], ["Ga", 0.0, 0.5, 0.3873], ["Ga", 0.1667, 0.8333, 0.3873], ["Ga", 0.0, 0.0, 0.3873], ["Ga", 0.1667, 0.3333, 0.3873], ["Ga", 0.3333, 0.6667, 0.3873], ["Ga", 0.3333, 0.1667, 0.3873], ["Ga", 0.5, 0.5, 0.3873], ["Ga", 0.6667, 0.8333, 0.3873], ["Ga", 0.5, 0.0, 0.3873], ["Ga", 0.6667, 0.3333, 0.3873], ["Ga", 0.8333, 0.6667, 0.3873], ["Ga", 0.8333, 0.1667, 0.3873], ["N", 0.1667, 0.6667, 0.3733], ["N", 0.3333, 1.0, 0.3733], ["N", 0.1667, 0.1667, 0.3733], ["N", 0.3333, 0.5, 0.3733], ["N", 0.5, 0.8333, 0.3733], ["N", 0.5, 0.3333, 0.3733], ["N", 0.6667, 0.6667, 0.3733], ["N", 0.8333, 1.0, 0.3733], ["N", 0.6667, 0.1667, 0.3733], ["N", 0.8333, 0.5, 0.3733], ["N", 0.0, 0.8333, 0.3733], ["N", 1.0, 0.3333, 0.3733], ["H", 0.3333, 1.0, 0.3509], ["H", 0.1667, 0.1667, 0.3509], ["H", 0.3333, 0.5, 0.3509], ["H", 0.5, 0.8333, 0.3509], ["H", 0.6667, 0.6667, 0.3509], ["H", 0.6667, 0.1667, 0.3509], ["H", 0.8333, 0.5, 0.3509], ["H", 0.0, 0.8333, 0.3509], ["H", 1.0, 0.3333, 0.3509], ["Ga", 0.0043, 0.5, 0.9997], ["Ga", 0.1658, 0.8326, 1.0], ["Ga", 0.0026, 0.002, 0.0], ["Ga", 0.1722, 0.3372, 0.0004], ["Ga", 0.3332, 0.6657, 0.0006], ["Ga", 0.3327, 0.1675, 0.9995], ["Ga", 0.5068, 0.5044, 0.9986], ["Ga", 0.6715, 0.8357, 0.9998], ["Ga", 0.493, 0.0029, 0.9988], ["Ga", 0.6661, 0.3333, 0.0077], ["Ga", 0.8345, 0.6688, 0.9981], ["Ga", 0.8371, 0.1674, 0.9979], ["N", 0.1668, 0.6667, 0.0144], ["N", 0.3304, 0.0018, 0.0148], ["N", 0.1689, 0.1695, 0.0142], ["N", 0.339, 0.502, 0.0142], ["N", 0.5012, 0.8373, 0.0128], ["N", 0.4994, 0.3333, 0.0145], ["N", 0.6704, 0.6687, 0.0141], ["N", 0.8362, 0.0036, 0.0141], ["N", 0.6685, 0.1657, 0.0129], ["N", 0.836, 0.5009, 0.0134], ["N", 0.9994, 0.8336, 0.0137], ["N", 0.0017, 0.3331, 0.0138], ["Ga", 0.167, 0.6672, 0.0569], ["Ga", 0.3326, 0.0002, 0.0569], ["Ga", 0.1667, 0.1669, 0.0567], ["Ga", 0.3342, 0.5002, 0.0567], ["Ga", 0.5003, 0.8338, 0.0561], ["Ga", 0.4975, 0.3333, 0.0575], ["Ga", 0.6673, 0.6671, 0.0564], ["Ga", 0.8339, 0.0005, 0.0565], ["Ga", 0.6671, 0.1641, 0.057], ["Ga", 0.8359, 0.5027, 0.0572], ["Ga", 0.9999, 0.8337, 0.0564], ["Ga", 0.0002, 0.3329, 0.0565], ["N", 0.0, 0.5, 0.071], ["N", 0.1667, 0.8333, 0.071], ["N", 0.0, 0.0, 0.071], ["N", 0.1667, 0.3333, 0.071], ["N", 0.3333, 0.6667, 0.071], ["N", 0.3333, 0.1667, 0.071], ["N", 0.5, 0.5, 0.071], ["N", 0.6667, 0.8333, 0.071], ["N", 0.5, 0.0, 0.071], ["N", 0.6667, 0.3333, 0.071], ["N", 0.8333, 0.6667, 0.071], ["N", 0.8333, 0.1667, 0.071], ["Ga", 0.0, 0.5, 0.1139], ["Ga", 0.1667, 0.8333, 0.1139], ["Ga", 0.0, 0.0, 0.1139], ["Ga", 0.1667, 0.3333, 0.1139], ["Ga", 0.3333, 0.6667, 0.1139], ["Ga", 0.3333, 0.1667, 0.1139], ["Ga", 0.5, 0.5, 0.1139], ["Ga", 0.6667, 0.8333, 0.1139], ["Ga", 0.5, 0.0, 0.1139], ["Ga", 0.6667, 0.3333, 0.1139], ["Ga", 0.8333, 0.6667, 0.1139], ["Ga", 0.8333, 0.1667, 0.1139], ["N", 0.1667, 0.6667, 0.1279], ["N", 0.3333, 1.0, 0.1279], ["N", 0.1667, 0.1667, 0.1279], ["N", 0.3333, 0.5, 0.1279], ["N", 0.5, 0.8333, 0.1279], ["N", 0.5, 0.3333, 0.1279], ["N", 0.6667, 0.6667, 0.1279], ["N", 0.8333, 1.0, 0.1279], ["N", 0.6667, 0.1667, 0.1279], ["N", 0.8333, 0.5, 0.1279], ["N", 0.0, 0.8333, 0.1279], ["N", 1.0, 0.3333, 0.1279], ["Ga", 0.1667, 0.6667, 0.1708], ["Ga", 0.3333, 1.0, 0.1708], ["Ga", 0.1667, 0.1667, 0.1708], ["Ga", 0.3333, 0.5, 0.1708], ["Ga", 0.5, 0.8333, 0.1708], ["Ga", 0.5, 0.3333, 0.1708], ["Ga", 0.6667, 0.6667, 0.1708], ["Ga", 0.8333, 1.0, 0.1708], ["Ga", 0.6667, 0.1667, 0.1708], ["Ga", 0.8333, 0.5, 0.1708], ["Ga", 0.0, 0.8333, 0.1708], ["Ga", 1.0, 0.3333, 0.1708], ["N", 0.0, 0.5, 0.1848], ["N", 0.1667, 0.8333, 0.1848], ["N", 0.0, 0.0, 0.1848], ["N", 0.1667, 0.3333, 0.1848], ["N", 0.3333, 0.6667, 0.1848], ["N", 0.3333, 0.1667, 0.1848], ["N", 0.5, 0.5, 0.1848], ["N", 0.6667, 0.8333, 0.1848], ["N", 0.5, 0.0, 0.1848], ["N", 0.6667, 0.3333, 0.1848], ["N", 0.8333, 0.6667, 0.1848], ["N", 0.8333, 0.1667, 0.1848], ["Ga", 0.0, 0.5, 0.2277], ["Ga", 0.1667, 0.8333, 0.2277], ["Ga", 0.0, 0.0, 0.2277], ["Ga", 0.1667, 0.3333, 0.2277], ["Ga", 0.3333, 0.6667, 0.2277], ["Ga", 0.3333, 0.1667, 0.2277], ["Ga", 0.5, 0.5, 0.2277], ["Ga", 0.6667, 0.8333, 0.2277], ["Ga", 0.5, 0.0, 0.2277], ["Ga", 0.6667, 0.3333, 0.2277], ["Ga", 0.8333, 0.6667, 0.2277], ["Ga", 0.8333, 0.1667, 0.2277], ["N", 0.1667, 0.6667, 0.2418], ["N", 0.3333, 1.0, 0.2418], ["N", 0.1667, 0.1667, 0.2418], ["N", 0.3333, 0.5, 0.2418], ["N", 0.5, 0.8333, 0.2418], ["N", 0.5, 0.3333, 0.2418], ["N", 0.6667, 0.6667, 0.2418], ["N", 0.8333, 1.0, 0.2418], ["N", 0.6667, 0.1667, 0.2418], ["N", 0.8333, 0.5, 0.2418], ["N", 0.0, 0.8333, 0.2418], ["N", 1.0, 0.3333, 0.2418], ["H", 0.3333, 1.0, 0.2641], ["H", 0.1667, 0.1667, 0.2641], ["H", 0.3333, 0.5, 0.2641], ["H", 0.5, 0.8333, 0.2641], ["H", 0.6667, 0.6667, 0.2641], ["H", 0.6667, 0.1667, 0.2641], ["H", 0.8333, 0.5, 0.2641], ["H", 0.0, 0.8333, 0.2641], ["H", 1.0, 0.3333, 0.2641], ["O", 0.1058, 0.884, 0.9032], ["La", 0.2304, 0.9398, 0.8013], ["O", 0.3234, 0.6516, 0.9604], ["Zr", 0.0084, 0.1741, 0.9369], ["O", 0.3439, 0.8541, 0.7099], ["O", 0.627, 0.8071, 0.897], ["O", 0.9824, 0.9314, 0.8312], ["La", 0.7965, 0.04, 0.7426], ["O", 0.674, 0.8149, 0.7119], ["O", 0.7964, 0.9962, 0.8097], ["O", 0.5523, 0.343, 0.8371], ["O", 0.1706, 0.8377, 0.9602], ["O", 0.1691, 0.3391, 0.6547], ["O", 0.6766, 0.321, 0.6557], ["Zr", 0.8182, 0.8342, 0.6813], ["O", 0.5748, 0.7629, 0.789], ["O", 0.8191, 0.79, 0.7689], ["O", 0.6391, 0.3632, 0.8956], ["Zr", 0.6776, 0.5223, 0.8626], ["O", 0.9104, 0.2334, 0.7098], ["O", 0.5861, 0.0989, 0.8311], ["O", 0.8202, 0.6344, 0.8255], ["O", 0.451, 0.8056, 0.84], ["La", 0.2084, 0.7674, 0.8757], ["O", 0.0592, 0.3141, 0.8091], ["O", 0.1038, 0.8752, 0.7003], ["La", 0.3549, 0.3628, 0.8277], ["O", 0.0508, 0.5538, 0.9008], ["O", 0.9735, 0.529, 0.7094], ["Zr", 0.1673, 0.521, 0.9322], ["O", 0.1632, 0.808, 0.6524], ["O", 0.1937, 0.2908, 0.7075], ["O", 0.259, 0.9909, 0.8512], ["O", 0.1766, 0.3445, 0.9594], ["O", 0.6691, 0.4774, 0.7641], ["O", 0.3738, 0.4597, 0.7794], ["O", 0.2281, 0.1595, 0.8007], ["Zr", 0.5008, 0.8198, 0.6895], ["La", 0.5782, 0.6182, 0.7475], ["O", 0.4628, 0.9512, 0.6574], ["O", 0.3312, 0.1718, 0.959], ["Zr", 0.0047, 0.882, 0.742], ["O", 0.851, 0.1732, 0.957], ["La", 0.8381, 0.4981, 0.9261], ["O", 0.7067, 0.3642, 0.7113], ["O", 0.4068, 0.6309, 0.7127], ["O", 0.0068, 0.7051, 0.7708], ["La", 0.4986, 0.1505, 0.8719], ["Zr", 0.5842, 0.9453, 0.8075], ["O", 0.0183, 0.0639, 0.7644], ["Zr", 0.8455, 0.3437, 0.6836], ["Zr", 0.3403, 0.4696, 0.6841], ["O", 0.0096, 0.4925, 0.9593], ["La", 0.5042, 0.8461, 0.9347], ["O", 0.4849, 0.4928, 0.8795], ["O", 0.3315, 0.6556, 0.9014], ["O", 0.8137, 0.6439, 0.893], ["O", 0.6418, 0.0804, 0.7715], ["Zr", 0.8494, 0.5338, 0.7437], ["O", 0.9677, 0.0469, 0.9013], ["O", 0.4672, 0.4171, 0.7126], ["La", 0.0525, 0.379, 0.8578], ["O", 0.975, 0.5059, 0.6549], ["Zr", 0.0021, 0.6825, 0.6807], ["O", 0.6004, 0.0051, 0.7159], ["Zr", 0.4556, 0.0097, 0.7437], ["O", 0.8413, 0.6585, 0.9583], ["O", 0.6826, 0.8405, 0.96], ["O", 0.9744, 0.0026, 0.6551], ["O", 0.3602, 0.1546, 0.6566], ["O", 0.39, 0.8694, 0.781], ["La", 0.388, 0.3695, 0.925], ["O", 0.8493, 0.691, 0.6559], ["O", 0.9448, 0.9945, 0.7098], ["O", 0.2949, 0.1544, 0.8989], ["O", 0.1303, 0.2035, 0.8518], ["O", 0.6663, 0.8376, 0.6565], ["Zr", 0.5279, 0.3122, 0.6855], ["O", 0.1171, 0.3453, 0.9074], ["Zr", 0.4809, 0.678, 0.869], ["Zr", 0.7794, 0.7947, 0.8114], ["O", 0.3656, 0.6469, 0.6577], ["O", 0.4175, 0.1326, 0.7108], ["O", 0.4461, 0.1539, 0.7713], ["O", 0.5265, 0.4917, 0.9597], ["O", 0.2908, 0.5265, 0.8433], ["Zr", 0.0273, 0.1223, 0.8082], ["O", 0.6221, 0.6654, 0.8401], ["O", 0.8689, 0.2004, 0.6556], ["O", 0.2047, 0.9737, 0.7522], ["O", 0.4681, 0.0126, 0.9594], ["O", 0.4856, 0.4548, 0.6571], ["Zr", 0.3039, 0.9675, 0.6801], ["O", 0.8681, 0.4239, 0.8411], ["O", 0.1447, 0.6817, 0.8249], ["O", 0.8826, 0.4296, 0.7766], ["La", 0.6525, 0.2849, 0.796], ["Zr", 0.0232, 0.1804, 0.6818], ["Zr", 0.2803, 0.9963, 0.935], ["O", 0.3901, 0.95, 0.904], ["La", 0.3132, 0.6277, 0.7967], ["O", 0.0103, 0.019, 0.9596], ["Zr", 0.1157, 0.0327, 0.8737], ["La", 0.83, 0.8201, 0.9254], ["O", 0.8562, 0.6977, 0.7144], ["Zr", 0.9487, 0.5729, 0.8103], ["La", 0.2944, 0.2329, 0.7497]]}, "definitions": "The barrier for holes is the channel's valence edge less the insulator's, and that for electrons is the insulator's conduction edge less the channel's. By our own rule, the glass's valence edge passes over one filled level for every 20 anions, which in oxides usually puts it 0.2 to 0.7 eV under the highest, and with nitrogen can put it further. Its conduction edge passes over up to as many empty levels that are spread over fewer than ten atoms.", "run_times": ["r²SCAN and HSE06 on the channel's crystal (4 atoms): 11 s on 16 vCPUs (Intel Xeon).", "melt, quench and vibrations of the glass with PET-MAD, 6 runs (98 atoms): 708 to 824 s each on 4 vCPUs (Intel Xeon).", "r²SCAN relaxation of the glass in the DFT code, 6 runs (98 atoms): 171 to 575 s each on 16 vCPUs (AMD EPYC, Intel Xeon).", "levels of the glass in the DFT code, once with HSE06 and twice with dielectric-dependent PBE0, 6 runs (98 atoms): 228 to 655 s each on 16 vCPUs (AMD EPYC, Intel Xeon).", "melt and quench of the insulator on the channel with PET-MAD, 10 runs (275 atoms): 872 to 2,039 s each on 16 vCPUs (AMD EPYC, Intel Xeon).", "r²SCAN relaxation of the stack in the DFT code, 10 runs (365 atoms): 329 to 587 s each on 16 vCPUs (AMD EPYC)."]}